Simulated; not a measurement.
{"material": "Sn(100) on TiSi₂(111) (C49 structure)", "family": "metal films on silicides and a germanide", "design": {"metal": "Sn(100)", "substrate": "C49-TiSi2(111)"}, "interface": "Sn(100) on TiSi₂(111) (C49 structure)", "metal_structure": "β-tin", "model": "A clean film on a clean face, at 0 K. It is strained to a common cell with at least six of its atoms to a layer, and never to a smaller one or a multiple of that, even where the two lattices match, so it usually meets the face at many different sites. The work of adhesion is the work to part them, or twice the metal's surface energy if that is less. The contact angle follows from it by the Young–Dupré equation.", "method": "r²SCAN+rVV10 with PAW at 450 eV, in the DFT code. The learned potential PET-MAD searched for the face's reconstruction and the film's placing, and DFT relaxed the lowest that it found, with the ceramic's lower half held and the film's outer layers rigid. There is no dipole correction. Each material's crystal and surface energy, and an insulator's band edges, were calculated once beforehand, and aren't among this design's timed runs.", "check_against_measurements": {"summary": "No measurement of wetting was found for these crystals, so the values are unchecked. On insulating oxides and halides, the same method's changes were 0.73 J/m² off, against 0.84 for predicting none.", "properties": {}}, "known_limit": "The work to part is the strained film's, while the metal's surface energy is the unstrained one. The contact angle, the cap on the work of adhesion and any interface energy therefore mix the two, and may be biased where the strain changes the film's area by over 5%, as it does in this cell. The size of that bias wasn't calculated.", "caution": "Some of these results are doubtful; see the notes after them.", "work_of_adhesion_J_per_m2": 1.19, "work_to_part_J_per_m2": 1.2, "work_to_part_before_sides_relax_J_per_m2": 1.5, "work_to_part_by_PET_MAD_J_per_m2": 0.95, "given_back_as_sides_relax_J_per_m2": {"film": 0.24, "ceramic": 0.06}, "contact_angle_degrees": 0, "metal_surface_energy_J_per_m2": 0.59, "ceramic_surface_energy_mean_of_both_faces_J_per_m2": 1.95, "first_layer_above_highest_ceramic_atom_angstrom": 2.09, "first_layer_to_nearest_ceramic_atom": {"Sn–Si": {"least_angstrom": 2.7, "mean_angstrom": 2.82, "film_atoms": 14, "film_atoms_near_the_least": 14, "near_means_within_angstrom": 0.35}, "Sn–Ti": {"least_angstrom": 3.04, "mean_angstrom": 3.68, "film_atoms": 14, "film_atoms_near_the_least": 7, "near_means_within_angstrom": 0.35}}, "in_the_top_angstrom_of_a_cell_of_the_bare_face": "3 Si and 1 Ti", "area_angstrom2": 137.2, "film_principal_strains": [0.0481, 0.0106], "angle_as_laid_between_film_shortest_in_plane_bond_and_face_shortest_repeat_degrees": 58.3, "k_mesh": [4, 2, 1], "crystals": ["TiSi₂ is indexed in Cmcm, with a = 3.521 Å, b = 13.469 Å, c = 3.562 Å, as DFT relaxed it. It started from the Materials Project's entry mp-1077503, which PET-MAD relaxed first."], "structure_relaxed_by_PET_MAD": {"cell_angstrom": [[-6.961, 0.0, 0.0], [3.398, -19.717, 0.0], [0.0, 0.0, 31.059]], "elements": ["Si", "Si", "Si", "Si", "Ti", "Ti", "Ti", "Ti", "Ti", "Ti", "Ti", "Ti", "Si", "Si", "Si", "Si", "Si", "Si", "Si", "Si", "Si", "Si", "Si", "Si", "Si", "Si", "Si", "Si", "Ti", "Ti", "Ti", "Ti", "Ti", "Ti", "Ti", "Ti", "Si", "Si", "Si", "Si", "Si", "Si", "Si", "Si", "Si", "Si", "Si", "Si", "Si", "Si", "Si", "Si", "Ti", "Ti", "Ti", "Ti", "Ti", "Ti", "Ti", "Ti", "Si", "Si", "Si", "Si", "Si", "Si", "Si", "Si", "Si", "Si", "Si", "Si", "Si", "Si", "Si", "Si", "Ti", "Ti", "Ti", "Ti", "Ti", "Ti", "Ti", "Ti", "Si", "Si", "Si", "Si", "Si", "Si", "Si", "Si", "Si", "Si", "Si", "Si", "Sn", "Sn", "Sn", "Sn", "Sn", "Sn", "Sn", "Sn", "Sn", "Sn", "Sn", "Sn", "Sn", "Sn", "Sn", "Sn", "Sn", "Sn", "Sn", "Sn", "Sn", "Sn", "Sn", "Sn", "Sn", "Sn", "Sn", "Sn", "Sn", "Sn", "Sn", "Sn", "Sn", "Sn", "Sn", "Sn", "Sn", "Sn", "Sn", "Sn", "Sn", "Sn", "Sn", "Sn", "Sn", "Sn", "Sn", "Sn", "Sn", "Sn", "Sn", "Sn", "Sn", "Sn", "Sn", "Sn"], "positions_angstrom": [[-2.01, -11.797, 5.5], [-1.119, -6.868, 5.5], [-0.228, -1.939, 5.5], [-2.901, -16.726, 5.5], [-3.006, -14.174, 5.846], [-2.115, -9.245, 5.846], [-1.224, -4.316, 5.846], [3.065, -19.103, 5.846], [0.372, -11.014, 6.572], [-5.698, -6.085, 6.572], [-4.807, -1.156, 6.572], [-0.518, -15.944, 6.572], [-0.504, -13.396, 6.356], [0.387, -8.467, 6.356], [-5.683, -3.538, 6.356], [-1.394, -18.326, 6.356], [-4.165, -10.166, 7.154], [-3.274, -5.237, 7.154], [-2.384, -0.308, 7.154], [1.905, -15.096, 7.154], [-4.612, -12.621, 7.19], [-3.721, -7.691, 7.19], [-2.83, -2.762, 7.19], [1.459, -17.55, 7.19], [-2.019, -14.354, 8.098], [-1.128, -9.425, 8.098], [-0.238, -4.496, 8.098], [-2.91, -19.284, 8.098], [-2.194, -11.807, 8.179], [-1.303, -6.878, 8.179], [-0.412, -1.949, 8.179], [-3.084, -16.737, 8.179], [0.437, -13.544, 8.912], [1.328, -8.614, 8.912], [-4.742, -3.685, 8.912], [-0.454, -18.473, 8.912], [0.385, -10.994, 9.05], [-5.685, -6.065, 9.05], [-4.794, -1.136, 9.05], [-0.506, -15.923, 9.05], [-4.144, -12.709, 9.744], [-3.253, -7.779, 9.744], [-2.362, -2.85, 9.744], [1.926, -17.638, 9.744], [-3.708, -10.242, 9.746], [-2.817, -5.313, 9.746], [-1.926, -0.384, 9.746], [2.362, -15.172, 9.746], [-1.226, -11.965, 10.529], [-0.335, -7.034, 10.53], [-6.406, -2.104, 10.531], [-2.117, -16.893, 10.531], [-2.221, -14.331, 10.669], [-1.328, -9.404, 10.678], [-0.44, -4.471, 10.669], [-3.107, -19.261, 10.677], [1.327, -11.178, 11.384], [-4.732, -6.251, 11.38], [-3.85, -1.319, 11.382], [0.45, -16.112, 11.379], [0.24, -13.556, 11.515], [1.133, -8.623, 11.518], [-4.936, -3.695, 11.51], [-0.647, -18.482, 11.515], [-3.288, -10.324, 12.191], [-2.38, -5.397, 12.201], [-1.499, -0.465, 12.191], [-4.16, -15.258, 12.204], [-3.734, -12.784, 12.187], [-2.831, -7.852, 12.212], [-1.948, -2.921, 12.188], [2.35, -17.714, 12.216], [-1.323, -14.475, 13.261], [-0.388, -9.56, 13.288], [0.473, -4.612, 13.253], [-2.15, -19.423, 13.285], [-1.332, -11.939, 13.046], [-0.44, -6.999, 13.047], [-6.506, -2.076, 13.054], [-2.224, -16.864, 13.051], [1.347, -13.728, 13.792], [-4.729, -8.768, 13.798], [-3.832, -3.869, 13.782], [0.452, -18.638, 13.792], [1.24, -11.171, 14.129], [-4.973, -6.216, 14.079], [-3.904, -1.318, 14.112], [0.212, -16.08, 14.055], [-3.234, -12.842, 14.57], [-2.289, -7.954, 14.653], [-1.448, -2.985, 14.579], [2.887, -17.809, 14.67], [-2.721, -10.349, 14.569], [-1.812, -5.418, 14.624], [-0.939, -0.494, 14.579], [-3.603, -15.29, 14.625], [-8.228, -8.493, 17.105], [-2.985, -11.393, 17.087], [-4.728, -14.224, 16.979], [-6.117, -17.105, 16.571], [-7.431, -19.839, 16.699], [-2.097, -22.568, 16.083], [-6.972, -5.608, 16.887], [-4.38, -7.366, 16.613], [-5.748, -10.088, 16.732], [-7.342, -12.804, 16.064], [-1.829, -15.512, 16.924], [-3.056, -18.48, 17.104], [-4.827, -21.38, 17.09], [-6.604, -24.261, 16.948], [-3.548, -5.716, 19.837], [-4.987, -8.467, 19.721], [-6.47, -11.271, 19.754], [-7.952, -14.009, 19.655], [-2.546, -16.818, 19.742], [-4.056, -19.709, 19.752], [-5.589, -22.619, 19.838], [-7.8, -7.135, 19.801], [-2.321, -9.993, 19.773], [-3.851, -12.864, 19.836], [-5.41, -15.758, 19.774], [-6.895, -18.538, 19.72], [-1.451, -21.371, 19.779], [-2.927, -24.105, 19.696], [-8.35, -8.217, 22.625], [-2.893, -11.034, 22.625], [-4.396, -13.851, 22.625], [-5.9, -16.668, 22.625], [-7.403, -19.484, 22.625], [-1.945, -22.301, 22.625], [-6.847, -5.401, 22.625], [-4.494, -7.513, 22.625], [-5.997, -10.33, 22.625], [-7.501, -13.147, 22.625], [-2.043, -15.963, 22.625], [-3.547, -18.78, 22.625], [-5.05, -21.597, 22.625], [-6.554, -24.414, 22.625], [-3.366, -5.401, 25.559], [-4.87, -8.217, 25.559], [-6.373, -11.034, 25.559], [-7.877, -13.851, 25.559], [-2.419, -16.668, 25.559], [-3.922, -19.484, 25.559], [-5.426, -22.301, 25.559], [-7.974, -7.513, 25.559], [-2.517, -10.33, 25.559], [-4.02, -13.147, 25.559], [-5.524, -15.963, 25.559], [-7.027, -18.78, 25.559], [-1.57, -21.597, 25.559], [-3.073, -24.414, 25.559]]}, "structure_relaxed_by_DFT": {"cell_angstrom": [[-6.961, 0.0, 0.0], [3.398, -19.717, 0.0], [0.0, 0.0, 31.059]], "elements": ["Si", "Si", "Si", "Si", "Ti", "Ti", "Ti", "Ti", "Ti", "Ti", "Ti", "Ti", "Si", "Si", "Si", "Si", "Si", "Si", "Si", "Si", "Si", "Si", "Si", "Si", "Si", "Si", "Si", "Si", "Ti", "Ti", "Ti", "Ti", "Ti", "Ti", "Ti", "Ti", "Si", "Si", "Si", "Si", "Si", "Si", "Si", "Si", "Si", "Si", "Si", "Si", "Si", "Si", "Si", "Si", "Ti", "Ti", "Ti", "Ti", "Ti", "Ti", "Ti", "Ti", "Si", "Si", "Si", "Si", "Si", "Si", "Si", "Si", "Si", "Si", "Si", "Si", "Si", "Si", "Si", "Si", "Ti", "Ti", "Ti", "Ti", "Ti", "Ti", "Ti", "Ti", "Si", "Si", "Si", "Si", "Si", "Si", "Si", "Si", "Si", "Si", "Si", "Si", "Sn", "Sn", "Sn", "Sn", "Sn", "Sn", "Sn", "Sn", "Sn", "Sn", "Sn", "Sn", "Sn", "Sn", "Sn", "Sn", "Sn", "Sn", "Sn", "Sn", "Sn", "Sn", "Sn", "Sn", "Sn", "Sn", "Sn", "Sn", "Sn", "Sn", "Sn", "Sn", "Sn", "Sn", "Sn", "Sn", "Sn", "Sn", "Sn", "Sn", "Sn", "Sn", "Sn", "Sn", "Sn", "Sn", "Sn", "Sn", "Sn", "Sn", "Sn", "Sn", "Sn", "Sn", "Sn", "Sn"], "positions_angstrom": [[-2.01, -11.797, 5.5], [-1.119, -6.868, 5.5], [-0.228, -1.939, 5.5], [-2.901, -16.726, 5.5], [-3.006, -14.174, 5.846], [-2.115, -9.245, 5.846], [-1.224, -4.316, 5.846], [3.065, -19.103, 5.846], [0.372, -11.014, 6.572], [-5.698, -6.085, 6.572], [-4.807, -1.156, 6.572], [-0.518, -15.944, 6.572], [-0.504, -13.396, 6.356], [0.387, -8.467, 6.356], [-5.683, -3.538, 6.356], [-1.394, -18.326, 6.356], [-4.165, -10.166, 7.154], [-3.274, -5.237, 7.154], [-2.384, -0.308, 7.154], [1.905, -15.096, 7.154], [-4.612, -12.621, 7.19], [-3.721, -7.691, 7.19], [-2.83, -2.762, 7.19], [1.459, -17.55, 7.19], [-2.019, -14.354, 8.098], [-1.128, -9.425, 8.098], [-0.238, -4.496, 8.098], [-2.91, -19.284, 8.098], [-2.194, -11.807, 8.179], [-1.303, -6.878, 8.179], [-0.412, -1.949, 8.179], [-3.084, -16.737, 8.179], [0.437, -13.544, 8.912], [1.328, -8.614, 8.912], [-4.742, -3.685, 8.912], [-0.454, -18.473, 8.912], [0.385, -10.994, 9.05], [-5.685, -6.065, 9.05], [-4.794, -1.136, 9.05], [-0.506, -15.923, 9.05], [-4.144, -12.709, 9.744], [-3.253, -7.779, 9.744], [-2.362, -2.85, 9.744], [1.926, -17.638, 9.744], [-3.708, -10.242, 9.746], [-2.817, -5.313, 9.746], [-1.926, -0.384, 9.746], [2.362, -15.172, 9.746], [-1.206, -11.97, 10.543], [-0.314, -7.046, 10.533], [-6.382, -2.11, 10.546], [-2.097, -16.903, 10.533], [-2.21, -14.348, 10.664], [-1.314, -9.414, 10.673], [-0.426, -4.485, 10.667], [-3.092, -19.272, 10.67], [1.33, -11.178, 11.396], [-4.735, -6.247, 11.383], [-3.846, -1.318, 11.392], [0.45, -16.111, 11.382], [0.259, -13.554, 11.529], [1.157, -8.625, 11.527], [-4.912, -3.693, 11.526], [-0.623, -18.481, 11.522], [-3.265, -10.327, 12.192], [-2.363, -5.407, 12.209], [-1.473, -0.469, 12.196], [-4.144, -15.272, 12.205], [-3.71, -12.794, 12.192], [-2.809, -7.857, 12.212], [-1.922, -2.927, 12.2], [2.372, -17.722, 12.214], [-1.284, -14.48, 13.245], [-0.342, -9.557, 13.295], [0.537, -4.625, 13.24], [-2.097, -19.422, 13.281], [-1.309, -11.937, 13.078], [-0.408, -7.005, 13.054], [-6.478, -2.073, 13.09], [-2.196, -16.868, 13.059], [1.376, -13.752, 13.811], [-4.698, -8.778, 13.821], [-3.801, -3.89, 13.806], [0.486, -18.646, 13.814], [1.26, -11.176, 14.123], [-4.925, -6.23, 14.052], [-3.869, -1.32, 14.099], [0.242, -16.081, 14.012], [-3.212, -12.851, 14.6], [-2.281, -7.962, 14.659], [-1.407, -3.001, 14.624], [2.903, -17.83, 14.674], [-2.735, -10.376, 14.59], [-1.782, -5.439, 14.646], [-0.945, -0.524, 14.614], [-3.594, -15.318, 14.636], [-8.182, -8.462, 17.089], [-3.054, -11.372, 17.109], [-4.837, -14.311, 16.962], [-6.241, -17.12, 16.493], [-7.452, -19.855, 16.71], [-2.198, -22.489, 16.019], [-7.058, -5.57, 16.921], [-4.561, -7.446, 16.593], [-5.825, -10.198, 16.758], [-7.433, -12.772, 16.014], [-1.898, -15.495, 16.997], [-3.055, -18.508, 17.094], [-4.951, -21.448, 17.112], [-6.84, -24.422, 16.857], [-3.538, -5.678, 19.793], [-4.973, -8.419, 19.621], [-6.479, -11.261, 19.717], [-7.962, -14.015, 19.578], [-2.576, -16.862, 19.747], [-4.057, -19.718, 19.713], [-5.61, -22.636, 19.803], [-7.795, -7.125, 19.81], [-2.314, -9.978, 19.729], [-3.856, -12.866, 19.792], [-5.438, -15.758, 19.768], [-6.901, -18.554, 19.641], [-1.468, -21.373, 19.753], [-2.947, -24.094, 19.62], [-8.355, -8.226, 22.597], [-2.897, -11.043, 22.597], [-4.401, -13.859, 22.597], [-5.904, -16.676, 22.597], [-7.407, -19.493, 22.597], [-1.95, -22.31, 22.597], [-6.851, -5.409, 22.597], [-4.498, -7.522, 22.597], [-6.002, -10.338, 22.597], [-7.505, -13.155, 22.597], [-2.048, -15.972, 22.597], [-3.551, -18.789, 22.597], [-5.055, -21.605, 22.597], [-6.558, -24.422, 22.597], [-3.371, -5.409, 25.531], [-4.874, -8.226, 25.531], [-6.378, -11.043, 25.531], [-7.881, -13.859, 25.531], [-2.424, -16.676, 25.531], [-3.927, -19.493, 25.531], [-5.43, -22.31, 25.531], [-7.979, -7.522, 25.531], [-2.522, -10.338, 25.531], [-4.025, -13.155, 25.531], [-5.528, -15.972, 25.531], [-7.032, -18.789, 25.531], [-1.574, -21.605, 25.531], [-3.078, -24.422, 25.531]]}, "work_of_adhesion_is_capped": "The calculated work to part is larger than the metal's own work of cohesion, so the work of adhesion is the latter. The work to part is the interface's, and a margin of under about 0.1 J/m² doesn't settle which would break first.", "notes_on_the_results": {"warnings": ["The first layer has been pulled out of shape. For 1 of its 14 Sn, the nearest atom of the film's other layers is 3.96 Å away, against 3.04 Å as it was laid. Parting the film just behind that layer wasn't calculated."]}, "run_times": ["search of a film's placings with PET-MAD (152 atoms): 159 s on 16 vCPUs (AMD EPYC).", "r²SCAN+rVV10 relaxation of a slab, 5 runs (56 to 152 atoms): 167 to 791 s each on 16 vCPUs (AMD EPYC, Intel Xeon)."]}